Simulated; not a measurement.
{"material": "P4/mmm TaRu(110) on Cmcm ZrSi(111)", "family": "joints between two conductors", "design": {"substrate": "ZrSi", "film": "TaRu", "fit": 1}, "method": "One abrupt interface between two stoichiometric slabs in vacuum, at 0 K, with the film strained to the substrate. Indices are on the axes of each space group's standard setting. Each crystal was relaxed beforehand in r²SCAN+rVV10 in VASP. The learned potential PET-MAD ranked its faces and endings, and with D3 chose the arrangement, and but for magnetic metals and some other magnets set the film's thinning and inner displacements and each slab's far face, which DFT holds as they are. r²SCAN+rVV10 in our DFT code (PAW, 480 eV, dipole correction) relaxed up to 6 Å on each side of the interface, and the same atoms of each slab alone, for up to three pairs of endings. The values are those of the pair with the highest work of separation less the cost of its two cuts, which is the potential's less what the bare slabs gain in DFT.", "check_against_measurements": {"summary": "The works were compared with published values for 30 pairs. The 6 pairs of solid elements, whose values rest on estimated surface energies, were 0.27 J/m² off (root mean square), but the 24 of a metal on a carbide, nitride or boride, mostly measured as liquid drops and then raised by 28% (the median by which the solid metals' calculated surface energies exceed their liquids' measured surface tensions), were 1.3 J/m² too high on average, and their differences hardly beat predicting none (1.15 against 1.26 J/m²). The work functions of 41 faces, nearly all of elements, were 0.31 eV off, and 0.11 eV too low on average. Works between other compounds, and the distance, are unchecked. About a fifth of the library was added after this comparison: most of its magnets, ordered alloys and semimetals, every crystal of over 24 atoms, and those with Pr, Nd or a noble gas.", "properties": {"work of separation": {"bar": "missed, with an error in a change of 1.18 J/m², against a bar of 0.45 and 1.44 for predicting no change", "least_change_taken_as_resolved": "1.45 J/m²"}, "contact potential": {"bar": "missed, with an error in a change of 0.41 eV, against a bar of 0.30 and 0.82 for predicting no change", "least_change_taken_as_resolved": "0.45 eV"}}}, "warnings": ["Nothing tests how far the two crystals would react in time, or whether this interface could be grown. Other faces, endings or oxygen contents can give very different values."], "substrate": {"formula": "ZrSi", "space_group": "Cmcm", "lattice_lengths_A": [3.763, 9.933, 3.751], "face": "(111)", "cells_in_the_ending": 1, "outer_planes_before_relaxing": "ZrSi, ZrSi at 0.8 Å, ZrSi at 2.7 Å", "on_the_relaxed_bare_face": "each element's outermost atom lies at a depth of 0.0 Å for Si and 0.4 Å for Zr", "bare_work_function_eV": 4.2}, "film": {"formula": "TaRu", "space_group": "P4/mmm", "lattice_lengths_A": [3.042, 3.042, 3.378], "face": "(110)", "cells_in_the_ending": 1, "outer_planes_before_relaxing": "TaRu, TaRu at 2.2 Å", "on_the_relaxed_bare_face": "each element's outermost atom lies at a depth of 0.0 Å for Ta and 0.3 Å for Ru", "note": "The lattice lengths are the unstrained crystal's, and the bare levels the strained film's.", "bare_work_function_eV": 4.65}, "fit": "2 cells of TaRu(110) on 1 of ZrSi(111), with [1-1-1] along [1-10], in 27.3 Å² and 44 atoms; the film is strained by −2.4% and −3.8% in the plane and +4.3% along its normal", "values": {"work_of_separation_J_per_m2": 3.92, "shortest_distance_across_A": 2.55, "contact_potential_eV": 0.46}, "standard_errors": {}, "definitions": {"work_of_separation_J_per_m2": "The energy to part the interface into two relaxed slabs, with the film still strained.", "shortest_distance_across_A": "The shortest distance between an atom of the substrate and one of the film.", "contact_potential_eV": "The film's work function less the substrate's, on the bare faces that join."}, "search": ["the learned potential PET-MAD, with D3's dispersion, relaxed 32 placings, and has a work of separation of 4.36 J/m² for this one", "ZrSi ends, before relaxing and in one cell of its face, in ZrSi, ZrSi at 0.8 Å, ZrSi at 2.7 Å", "TaRu ends, before relaxing and in one cell of its face, in TaRu, TaRu at 2.2 Å"], "other_endings": [], "bonding": "shortest distance across 2.55 Å (Ta–Si, the film's atom first); contacts within 1.17 times their covalent radii and 0.7 Å of both atoms' shortest: Ta–Si 11.0 per nm² at 2.55–2.78 Å, Ru–Si 3.7 per nm² at 2.61 Å, Ru–Zr 11.0 per nm² at 2.72–3.31 Å, Ta–Zr 7.3 per nm² at 3.07–3.14 Å", "structure": {"cell_A": [[5.311, 0.0, 0.0], [1.333, 5.143, 0.0], [0.0, 0.0, 38.4]], "symbols": "Si Zr Zr Si Si Zr Zr Si Si Zr Zr Si Si Zr Zr Si Si Zr Zr Si Ta Ru Ta Ru Ta Ru Ta Ru Ta Ru Ta Ru Ta Ru Ta Ru Ta Ru Ta Ru Ta Ru Ta Ru", "substrate_atoms": 20, "positions_from_the_learned_potential_A": [[5.45, 4.82, 6.88], [5.36, 2.16, 7.25], [2.7, 4.22, 7.74], [2.67, 1.48, 7.64], [4.04, 2.44, 9.54], [5.36, 4.86, 9.69], [1.33, 1.77, 10.22], [2.61, 4.19, 10.42], [2.72, 0.01, 12.09], [4.02, 2.41, 12.26], [1.32, 4.48, 12.8], [1.28, 1.75, 12.97], [2.71, 2.71, 14.66], [3.98, 5.11, 14.82], [5.28, 2.03, 15.35], [1.24, 4.44, 15.52], [1.34, 0.25, 17.22], [2.66, 2.67, 17.38], [5.24, 4.76, 17.9], [5.33, 2.05, 18.08], [2.46, 1.34, 31.52], [3.13, 3.92, 31.27], [0.8, 0.05, 29.22], [1.46, 2.62, 29.15], [2.46, 1.34, 26.92], [5.11, 1.34, 26.95], [0.84, 0.09, 24.7], [1.44, 2.66, 24.72], [2.32, 1.26, 22.4], [5.06, 1.49, 22.46], [1.01, 0.13, 19.83], [1.34, 2.82, 20.2], [5.78, 3.91, 31.52], [5.12, 1.34, 31.27], [4.12, 2.62, 29.22], [3.45, 0.05, 29.15], [5.78, 3.91, 26.92], [3.12, 3.91, 26.95], [4.09, 2.59, 24.7], [3.48, 0.02, 24.66], [5.91, 3.97, 22.46], [3.18, 3.76, 22.49], [3.95, 2.54, 20.15], [4.86, 5.1, 20.53]], "relaxed_positions_A": [[5.45, 4.82, 6.88], [5.36, 2.16, 7.25], [2.7, 4.22, 7.74], [2.67, 1.48, 7.64], [4.04, 2.44, 9.54], [5.36, 4.86, 9.69], [1.33, 1.77, 10.22], [2.61, 4.19, 10.42], [2.72, 0.01, 12.09], [4.02, 2.41, 12.26], [1.32, 4.48, 12.8], [1.28, 1.75, 12.97], [2.72, 2.74, 14.66], [4.0, 5.15, 14.82], [5.3, 2.08, 15.36], [1.27, 4.48, 15.54], [1.38, 0.33, 17.23], [2.68, 2.75, 17.41], [5.27, 4.84, 17.92], [5.36, 2.12, 18.11], [2.49, 1.44, 31.56], [3.16, 4.01, 31.31], [0.83, 0.15, 29.26], [1.49, 2.72, 29.19], [2.49, 1.43, 26.95], [5.14, 1.43, 26.99], [0.88, 0.18, 24.72], [1.48, 2.76, 24.79], [2.39, 1.37, 22.43], [5.11, 1.54, 22.52], [1.06, 0.19, 19.84], [1.34, 2.92, 20.24], [5.81, 4.01, 31.56], [5.14, 1.44, 31.31], [4.15, 2.72, 29.26], [3.48, 0.15, 29.19], [5.81, 4.0, 26.95], [3.15, 4.0, 26.99], [4.12, 2.67, 24.73], [3.53, 0.08, 24.71], [5.95, 4.03, 22.49], [3.22, 3.88, 22.55], [3.98, 2.65, 20.19], [4.88, 5.18, 20.59]], "largest_force_eV_per_A": 0.072}, "run_times": ["structure search with the learned potential PET-MAD and D3 (44 atoms): 107 s on 16 vCPUs (AMD EPYC).", "r²SCAN+rVV10 relaxation of a slab in our DFT code, 3 runs (20 to 44 atoms): 38 to 190 s each on 16 vCPUs (AMD EPYC, Intel Xeon).", "r²SCAN+rVV10 single point of a slab in our DFT code, 3 runs (20 to 44 atoms): 20 to 64 s each on 16 vCPUs (AMD EPYC, Intel Xeon)."]}